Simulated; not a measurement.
{"property": "binding energies and charge levels of a defect pair", "host": "crystalline InGaZnO₄, with Ga and Zn ordered in rows", "formula": "InGaZnO4", "space_group": "P2/m", "defect": "Sn on a site of Ga next to a vacancy of O", "symbol": "Sn_Ga–v_O", "method": "The defects' values and the gaps are calculated by DFT, and not measured. The main ones are the hybrid HSE06's, with PBE0's and r²SCAN's beside them where those were obtained. The program is the DFT code, a plane-wave PAW code, at 420 eV, with one mean-value k-point in each supercell. In every functional the cell is held at r²SCAN's lattice, and the host's sites and the distances between them are r²SCAN's. At each charge r²SCAN relaxed many starts in the small cell (sites, bonds made or broken, spins and random moves), and the best of those in the main cell. HSE06 then relaxed the best few at the charges that might be stable, with further starts where a carrier might settle on one atom. PBE0, whose gap is wider, relaxed HSE06's lowest states again. Charged cells have Kumagai and Oba's correction (Phys. Rev. B 89, 195205), by our own code, with the static permittivity. Band edges are the perfect crystal's in the same functional, a hybrid's from a coarse mesh plus r²SCAN's change to a fine one, and they aren't shifted to the measured gap. As a check of the size, r²SCAN's lowest structures were relaxed again in the large cell. There is no spin–orbit coupling, dispersion term or vibrational energy. Each run's spin is collinear and fixed. Open shells with no net spin were tried only on dangling bonds in a covalent crystal, or where some moments had turned over by themselves. Holes on separate anions were mostly tried only with parallel spins, so their net spin is undecided.", "known_error": "Against 60 measured levels of pairs, most of them in Si and none a deep one in an oxide, this method's HSE06 missed by 0.09 eV on average and by at most 0.42, so close levels or spins may be in the wrong order, and 14 of the 60 came out metastable or at or beyond a band's edge. Against 18 measured binding energies HSE06 missed by 0.21 eV on average and by at most 0.74, nearly always binding too strongly. Other functionals' values weren't checked against measurements. Levels in wide-gap oxides and nitrides are probably less sure, since they move with the share of exact exchange. The large cell moved about 95% of r²SCAN's levels and bindings by 0.09 eV or less, though it tends to move a layered host's further. Searching 61 defects again, with three times the random moves, found a lower state in HSE06 for 5 of them, by 0.2 to 0.5 eV, and at 7 of 183 stable charges.", "definitions": "The two parts are nearest neighbours of their kinds of site, and an interstitial lies beside its partner or on an atom beside it. A binding energy is the separate parts' energy less the pair's, so it's positive where they attract. At a fixed charge the parts share it in the cheapest way that their counted states allow, which may leave a hole (h⁺) or an electron (e⁻) to the crystal. At a given Fermi level each has its own stable charge, and electrons come and go at that level. A neutral defect is the lowest of its neutral state and its charged ones with their carriers given to the crystal, at the band's edge or self-trapped. Each charge has the lowest sites, shape and spin that were found for it, so a level may join states on unlike sites. Levels are thermodynamic. Stable charges, structures and unlabelled values are HSE06's. A level at or just beyond an edge is of a localised state, and may lie inside the real gap, above all where HSE06's is too narrow. Another functional's values are for the same charges, from its own valence band, and may lie outside its own gap. They're left out where no such state was obtained in it, or its lowest isn't counted. A state isn't counted if a carrier has over 30% of its weight spread on the far half of the atoms, so shallow, hydrogen-like levels are missing, and such a donor or acceptor shows as charged across the gap. Nor is one in which the host breaks down at an extreme charge, by joining its anions with more holes than the parts bring or by further atoms leaving their sites, though most that have a milder charge's shape do count, as do most pairs with v_O at +2. Such states weren't searched in full. A state's energy is its cell's less the perfect cell's, with its electrons exchanged at the valence band's top and no reservoir for its atoms. Its nearest atoms are in Å from its middle. An atom's moment is the spin in its share of the cell, which can be a neighbour's dangling bond's. A small v is a vacancy.", "notes_with_values_in_HSE06_unless_they_name_another_method": [], "band_gap_eV": {"HSE06": 2.98, "PBE0": 3.68, "r2SCAN": 1.78}, "binding_energies": {"at_fixed_charge": [{"reaction": "Sn_Ga(+1) + v_O(+2) → Sn_Ga–v_O(+3)", "binding_eV": {"HSE06": -1.62, "PBE0": -1.63, "r2SCAN": -1.61, "r2SCAN_in_the_large_cell": -1.65}}, {"reaction": "Sn_Ga(+1) + v_O(0) → Sn_Ga–v_O(+1)", "binding_eV": {"HSE06": 1.22, "PBE0": 1.22, "r2SCAN": 1.19, "r2SCAN_in_the_large_cell": 1.16}}], "by_fermi_level_in_HSE06": [{"fermi_level": "the valence band's top", "reaction": "Sn_Ga(+1) + v_O(+2) → Sn_Ga–v_O(+3)", "binding_eV": {"HSE06": -1.62}}, {"fermi_level": "mid-gap", "reaction": "Sn_Ga(+1) + v_O(+2) + 2 e⁻ → Sn_Ga–v_O(+1)", "binding_eV": {"HSE06": -0.85}}, {"fermi_level": "the conduction band's bottom", "reaction": "Sn_Ga(+1) + v_O(0) → Sn_Ga–v_O(+1)", "binding_eV": {"HSE06": 1.22}}], "between_neutral_defects_in_HSE06": {"binding_eV": {"HSE06": 1.22}, "with_their_carriers_in_the_crystal": ["Sn_Ga–v_O(+1)", "Sn_Ga(+1)"]}}, "stable_charges_in_HSE06": [3, 1], "charge_transition_levels": [{"transition": "(+3/+1)", "above_valence_band_eV": {"HSE06": 1.1, "PBE0": 1.49, "r2SCAN": 0.09, "r2SCAN_in_the_large_cell": 0.05}, "below_conduction_band_in_HSE06_eV": 1.88}], "levels_of_metastable_charges_between": [{"transition": "(+3/+2)", "above_valence_band_eV": {"HSE06": 1.24, "r2SCAN": 0.07}, "below_conduction_band_in_HSE06_eV": 1.75}, {"transition": "(+2/+1)", "above_valence_band_eV": {"HSE06": 0.97, "r2SCAN": 0.12}, "below_conduction_band_in_HSE06_eV": 2.01}], "parts_alone": {"Sn_Ga": {"stable_charges_in_HSE06": [1], "charge_transition_levels": []}, "v_O": {"stable_charges_in_HSE06": [2, 0], "charge_transition_levels": [{"transition": "(+2/0)", "above_valence_band_eV": {"HSE06": 2.53, "PBE0": 2.91, "r2SCAN": 1.49, "r2SCAN_in_the_large_cell": 1.46}, "below_conduction_band_in_HSE06_eV": 0.46}], "levels_of_metastable_charges_between": [{"transition": "(+2/+1)", "above_valence_band_eV": {"HSE06": 2.71, "PBE0": 3.1, "r2SCAN": 1.68, "r2SCAN_in_the_large_cell": 1.62}, "below_conduction_band_in_HSE06_eV": 0.27}, {"transition": "(+1/0)", "above_valence_band_eV": {"HSE06": 2.34, "PBE0": 2.72, "r2SCAN": 1.31, "r2SCAN_in_the_large_cell": 1.3}, "below_conduction_band_in_HSE06_eV": 0.64}]}}, "states": [{"method": "HSE06", "charge": 3, "stable_for_fermi_levels_eV": [0.0, 1.1], "net_spin_μB": 0, "structure": "One Sn lies 0.31 Å from a 5-fold site of Ga, with 4 O at 1.91 to 1.98 Å. A 4-fold site of O is empty, 2.25 Å from the Sn.", "energy_eV": {"HSE06": -1680.616}, "of_which_Kumagai_Oba_correction_eV": 1.278, "nearest_atoms": ["Sn 0.00 0.00 -1.13", "O 1.54 0.89 -0.42", "O 0.01 -1.90 -0.82", "O -1.64 0.97 -0.84", "O 0.09 0.06 -3.10", "In 1.84 1.06 2.32", "In -1.80 1.03 2.46", "In -0.01 -2.10 2.50", "O 1.56 -0.88 3.15", "O 0.02 1.80 3.15", "O -1.62 -0.93 3.32"], "next_state_found": {"method": "HSE06", "higher_by_eV": {"HSE06": 0.35}, "net_spin_μB": 0, "structure": "One Sn lies on a 5-fold site of Ga, with 4 O at 1.93 to 2.00 Å. A 4-fold site of O is empty, 2.16 Å from the Sn."}}, {"method": "HSE06", "charge": 2, "stable_for_fermi_levels_eV": null, "net_spin_μB": 1, "structure": "One Sn lies on a 5-fold site of Ga, with 4 O at 2.00 to 2.13 Å. A 4-fold site of O is empty, 1.76 Å from the Sn. Its largest moments, in μB, are 0.39 on Sn, 0.13 on O and 0.13 on O.", "energy_eV": {"HSE06": -1679.379}, "of_which_Kumagai_Oba_correction_eV": 0.635}, {"method": "HSE06", "charge": 1, "stable_for_fermi_levels_eV": [1.1, 2.98], "net_spin_μB": 0, "structure": "One Sn lies 0.36 Å from a 5-fold site of Ga, with 4 O at 2.06 to 2.26 Å. A 4-fold site of O is empty, 1.53 Å from the Sn.", "energy_eV": {"HSE06": -1678.411}, "of_which_Kumagai_Oba_correction_eV": 0.172, "nearest_atoms": ["Sn -0.65 -0.37 0.17", "Zn 0.69 2.31 0.23", "Zn 2.36 -0.56 0.23", "O -0.89 -2.40 -0.06", "O -2.53 0.42 -0.07", "O -0.98 -0.57 2.22", "O -0.84 -0.49 -2.08", "Ga 0.70 0.40 -2.61", "O 0.63 2.17 -2.02", "O 2.20 -0.54 -2.02"]}], "search": {"charges_tried": [-1, 0, 1, 2, 3], "r2SCAN_relaxations_in_the_small_cell": 263, "r2SCAN_relaxations_in_the_main_cell": 25, "HSE06_relaxations": 5}, "host_crystal": {"lattice": "relaxed in r²SCAN", "primitive_cell_Å": ["6.6339 0.0247 0.0277", "-1.6478 2.8541 0.0000", "1.6985 0.9806 8.6079"], "atoms_Å": ["Ga 1.6543 2.8578 0.0470", "In 1.6927 2.8800 5.5759", "Ga 0.0327 1.9216 2.4968", "O 1.6350 2.8467 2.2002", "O 0.0520 1.9327 0.3436", "O 6.6606 1.9428 4.4664", "O 5.0066 0.9878 6.7130", "Zn 1.6929 0.9774 8.5639", "In 5.0097 2.8923 5.5897", "Zn 3.3403 1.9285 2.5878", "O 5.0529 2.9173 2.3209", "O 3.2680 1.8868 0.2505", "O 3.3670 1.9440 4.5695", "O 1.6662 0.9620 6.5822"], "static_permittivity_in_r2SCAN_xx_yy_zz": [9.2, 9.1, 17.2], "supercells": {"small": {"atoms": 84, "nearest_image_Å": 9.9}, "main": {"atoms": 168, "nearest_image_Å": 13.2, "matrix": [[-2, -3, 1], [0, 3, -1], [-1, -3, -1]], "k_point": [0.147, 0.187, -0.292]}, "large": {"atoms": 336, "nearest_image_Å": 17.3}}}, "run_times": ["search of many r²SCAN relaxations, four at a time, in the small cell, 10 runs (83 to 84 atoms): 662 to 1,456 s each on 16 vCPUs (AMD EPYC).", "r²SCAN relaxation, in the main cell, 29 runs: 75 to 276 s each on 8 vCPUs (AMD EPYC).", "HSE06 band edges, in the primitive cell (14 atoms): 20 s on 32 vCPUs (AMD EPYC).", "r²SCAN band edges, in the primitive cell, 2 runs (14 atoms): 8 to 75 s each on 32 vCPUs (AMD EPYC).", "HSE06 relaxation, in the main cell, 6 runs: 7 to 17 s each on one H100.", "r²SCAN relaxation, in the large cell: 64 s on 32 vCPUs (AMD EPYC).", "r²SCAN relaxation, in the large cell, 2 runs: 7 to 8 s each on one H100.", "PBE0 relaxation, in the main cell, 3 runs: 7 s each on one H100.", "PBE0 band edges, in the primitive cell (14 atoms): 19 s on 32 vCPUs (AMD EPYC)."]}